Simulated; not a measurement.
{"formula": "InN", "space_group": "P6_3mc", "property": "a dopant's or impurity's charge states, levels and formation energy", "of": {"defect": "Pd on In's site"}, "series": ["Guests on In's site in InN (P6_3mc)", "Pd on In's site in different crystals"], "results": {"r²SCAN": {"method": {"name": "r²SCAN supercell at one k-point, searched from several starting structures in PBEsol, corrected for its size, and set against HSE06's band edges, with the energies of the states that are stable or nearly so from a larger supercell of 140 atoms at four k-points", "program": "VASP 6.6.1 for the supercells and the alignment of the band edges, and our DFT code for the host's permittivities, gap in HSE06 and competing phases, with our own scripts for the search, the relaxations and the size correction", "known_error": "As it's run here, against 33 measured levels of 4d and 5d metals on a site (21 in Si or Ge), this method was 0.18 eV off on average, or 14% of the gap (35% at worst), and mostly too high, where guessing mid-gap is 26% off. Any that it didn't find in the gap (5) count as at its edge. That passed our mark. For impurities of all sorts it missed our pass mark in Ge, since it lacked over a fifth of the levels and it often mistook the change from one guest to another: 29 levels were 24% of the gap off on average, and mostly too high. The tests of the method as it's run here weren't blind: the calculation, and our rules for which values count, were refined after results on those cases had been seen, though nothing was fitted to them. Formation energies were checked only for 8 interstitial 3d metals in Si, and were 0.43 eV (16%) from measured ones on average, and mostly too low.", "formation_energies": "They are VASP's, all lowered by 0.11 eV, which is our DFT code's difference from it on single points at a charge of +3, each with its own elements. That is because VASP's PAW files here are lighter. At a charge of 0 the shifted energy still lies about 0.15 eV below our DFT code's."}, "values": {"host_band_gap_in_HSE06_eV": 0.68, "stable_charges": [3, 1, 0], "further_charges_may_be_stable": true, "transition_levels": [{"charges": "+3/+1", "above_valence_band_eV": 0.37}, {"charges": "+1/0", "above_valence_band_eV": 0.66, "below_conduction_band_eV": 0.02}], "formation_energy_with_fermi_level_at_valence_band_top_eV": {"+3": 3.92, "+2": 4.31, "+1": 4.66, "0": 5.32, "-1": 6.97}, "formation_energy_with_fermi_level_in_mid_gap_eV": 4.94, "growth_for_these_energies": {"chemical_potentials_from_elements_at_0_K_eV": {"Pd": -1.53, "In": 0.0}, "in_equilibrium_with": ["elemental In", "solid Pd₃In₇ from the Materials Project"]}, "unpaired_electrons": {"+3": 0, "+1": 2, "0": 3}}, "bader_charges": {"method": "Bader's partition of r²SCAN's density in our DFT code, on VASP's structures and spins, in units of e. They are usually much smaller than formal charges.", "by_the_cell's_charge": {"+3": {"guest": 0.56, "atom_that_it_replaces": 1.55, "nearest_neighbours": [{"element": "N", "count": 3, "mean_charge": -1.05, "in_the_perfect_crystal": -1.55}]}, "+1": {"guest": 0.91, "atom_that_it_replaces": 1.55, "nearest_neighbours": [{"element": "N", "count": 4, "mean_charge": -1.31, "in_the_perfect_crystal": -1.55}]}, "0": {"guest": 0.82, "atom_that_it_replaces": 1.55, "nearest_neighbours": [{"element": "N", "count": 4, "mean_charge": -1.38, "in_the_perfect_crystal": -1.55}]}}}, "second_code": {"method": "Our DFT code repeated the stable states in r²SCAN as single points on VASP's structures and spins, with its own PAW files and its own energies of the elements. It then searched each for a lower electronic state, with the spin free and the atoms held. The structures, the band edges, any change in a larger supercell and any hydrogen-like estimate are taken from the first calculation, so those aren't checked.", "levels_above_valence_band": {"(+3/+1)": {"VASP_eV": 0.37, "dft_eV": 0.44, "difference_as_percent_of_the_gap": 10.9}, "(+1/0)": {"VASP_eV": 0.66, "dft_eV": 0.66, "difference_as_percent_of_the_gap": 0.3}}, "formation_energy_from_the_elements_in_mid_gap": {"VASP_eV": 3.52, "dft_eV": 3.41, "difference_as_percent": -3.1}, "search_by_charge": {"+3": "It found no state more than 0.05 eV lower.", "+1": "It found no state more than 0.05 eV lower.", "0": "It found no state more than 0.05 eV lower."}}}, "HSE06": {"method": {"name": "HSE06 supercell at one k-point, with the atoms relaxed from where r²SCAN left them after a search in PBEsol, and from its own state with a further hole, and corrected for its size, with r²SCAN's changes of energy in a larger supercell of 140 atoms at four k-points", "program": "Our DFT code, after the semilocal runs in VASP 6.6.1, with our own scripts for the search, the relaxations and the size correction", "known_error": "As it's run here, against 33 measured levels of 4d and 5d metals on a site (21 in Si or Ge), this method was 0.12 eV off on average, or 10% of the gap (32% at worst), and mostly too high, where guessing mid-gap is 26% off. Any that it didn't find in the gap (6) count as at its edge. That passed our mark. For impurities of all sorts it missed our pass mark in Ge, since it lacked over a fifth of the levels and it often mistook the change from one guest to another: 30 levels were 24% of the gap off on average, and mostly too high. The tests of the method as it's run here weren't blind: the calculation, and our rules for which values count, were refined after results on those cases had been seen, though nothing was fitted to them."}, "values": {"host_band_gap_eV": 0.68, "stable_charges": null, "transition_levels": [{"charges": "+3/0", "above_valence_band_eV": null, "below_conduction_band_eV": null}]}}, "DD-RSH-CAM": {"method": {"name": "DD-RSH-CAM supercell at one k-point, with the atoms relaxed from where r²SCAN left them after a search in PBEsol, and from its own state with a further hole, and corrected for its size, with r²SCAN's changes of energy in a larger supercell of 140 atoms at four k-points", "program": "Our DFT code, after the semilocal runs in VASP 6.6.1, with our own scripts for the search, the relaxations and the size correction", "known_error": "As it's run here, against 31 measured levels of 4d and 5d metals on a site (21 in Si or Ge), this method was 0.17 eV off on average, or 13% of the gap (32% at worst), and mostly too high, where guessing mid-gap is 25% off. Any that it didn't find in the gap (6) count as at its edge. That passed our mark. It gave no value for 2 more. For impurities of all sorts it missed our pass mark in Ge, since it lacked over a fifth of the levels and it often mistook the change from one guest to another: 30 levels were 23% of the gap off on average, and mostly too high. The tests of the method as it's run here weren't blind: the calculation, and our rules for which values count, were refined after results on those cases had been seen, though nothing was fitted to them."}, "values": {"host_band_gap_eV": 0.68, "stable_charges": null, "transition_levels": [{"charges": "+3/+2", "above_valence_band_eV": null, "below_conduction_band_eV": null}, {"charges": "+2/+1", "above_valence_band_eV": null, "below_conduction_band_eV": null}, {"charges": "+1/0", "above_valence_band_eV": null, "below_conduction_band_eV": null}]}}}, "formation_energy_from_the_elements_in_mid_gap": {"about": "The guest comes from its element at 0 K, and any atom that it replaces returns to its own, so no compound limits their chemical potentials. The Fermi level is in the middle of HSE06's gap, and each method has its own lowest charge there. The elements have r²SCAN's structures and magnetic orders in each method, but for weak moments and moves worth under 0.05 eV, and any change that r²SCAN found in a larger supercell is added in each, unless the notes on HSE06 say otherwise. Unless it's noted otherwise, the r²SCAN and rev-vdW-DF2 values are VASP's, shifted by our DFT code's difference from it on single points in r²SCAN. The HSE06 value comes from the same code and supercells as its levels, with no dispersion forces. The rev-vdW-DF2 value comes from single points in VASP on r²SCAN's structures and spins, at each charge within 0.5 eV of the lowest in r²SCAN. HSE06's and rev-vdW-DF2's formation energies haven't been checked against measurements. The charge in mid-gap is +3 in r²SCAN, +2 in rev-vdW-DF2.", "r²SCAN": {"program": "VASP, shifted towards our DFT code", "charge": 3, "energy_eV": 3.41}, "HSE06": {"no_value": "It isn't settled in this method."}, "rev-vdW-DF2": {"program": "VASP, shifted towards our DFT code", "charge": 2, "energy_eV": 3.0}, "agreement": {"on_the_sign": "they agree", "spread_eV": 0.41, "spread_as_percent_of_the_mean_size": 13}}, "explaining_quantities": {"about": "These are for the first supercell, and the charges that came out stable, except those whose energy is only an estimate. Each functional relaxes from the last one's structure, and stops once it's predicted to gain under 8 meV more (16 in r²SCAN, after its first step), so distances may be a few hundredths of an Å off its own minimum, or still the last one's. One k-point can split bonds that should be equal, by as much as 6% for a soft centre in a narrow gap, and so a splitting of that size doesn't show a real distortion. A guest's move off its site may be false too. Orbitals are Kohn–Sham ones at the supercell's one k-point, which misses the band edges, and count from that functional's own valence-band top with no correction for the cell's charge, so they aren't transition levels. The nearest atoms needn't all be bonded.", "host_band_edges_on_r²SCAN's_structure_with_the_mean_potentials_aligned": {"r²SCAN": {"valence_band_top_eV": 0.0, "conduction_band_bottom_eV": 0.08}, "HSE06": {"valence_band_top_eV": -0.49, "conduction_band_bottom_eV": 0.19}}, "host_static_permittivity_in_HSE06_principal_values": [12.0, 12.0, 13.5], "r²SCAN": {"moments_and_shares": "within VASP's atomic spheres", "nearest_atoms_of_the_replaced_atom_Å": {"N": [2.16, 2.16, 2.16, 2.17]}, "by_charge": {"+3": {"nearest_atoms_Å": {"N": [1.81, 2.05, 2.05, 2.7]}, "guest_off_its_site_Å": 0.53, "largest_move_of_a_host_atom_Å": 2.26, "the_cell's_moment_μB": 0, "highest_filled_orbital": {"eV": -0.15, "percent_on_the_guest": 12}, "lowest_empty_orbital": {"eV": 1.0, "percent_on_the_guest": 7}}, "+1": {"nearest_atoms_Å": {"N": [2.06, 2.06, 2.06, 2.09]}, "guest_off_its_site_Å": 0.02, "largest_move_of_a_host_atom_Å": 0.13, "the_cell's_moment_μB": 2, "moment_on_the_guest_μB": 0.85, "highest_filled_orbital": {"eV": 0.16, "percent_on_the_guest": 33}, "lowest_empty_orbital": {"eV": 0.5, "percent_on_the_guest": 40}}, "0": {"nearest_atoms_Å": {"N": [2.12, 2.13, 2.13, 2.13]}, "guest_off_its_site_Å": 0.02, "largest_move_of_a_host_atom_Å": 0.06, "the_cell's_moment_μB": 3, "moment_on_the_guest_μB": 1.34, "highest_filled_orbital": {"eV": 0.33, "percent_on_the_guest": 35}, "lowest_empty_orbital": {"eV": 1.1, "percent_on_the_guest": 35}}}}, "HSE06": {"moments_and_shares": "Hirshfeld's and Voronoi's, in our DFT code", "nearest_atoms_of_the_replaced_atom_Å": {"N": [2.16, 2.16, 2.16, 2.17]}, "by_charge": {"+3": {"is_settled": false, "nearest_atoms_Å": {"N": [1.79, 2.06, 2.07, 2.68]}, "guest_off_its_site_Å": 0.59, "largest_move_of_a_host_atom_Å": 2.36, "the_cell's_moment_μB": 0, "highest_filled_orbital": {"eV": -0.04, "percent_on_the_guest": 23}, "lowest_empty_orbital": {"eV": 1.7, "percent_on_the_guest": 4}}, "0": {"is_settled": false, "nearest_atoms_Å": {"N": [2.13, 2.14, 2.14, 2.15]}, "guest_off_its_site_Å": 0.01, "largest_move_of_a_host_atom_Å": 0.04, "the_cell's_moment_μB": 3, "moment_on_the_guest_μB": 1.44, "highest_filled_orbital": {"eV": 0.09, "percent_on_the_guest": 18}, "lowest_empty_orbital": {"eV": 1.77, "percent_on_the_guest": 20}}}}, "DD-RSH-CAM": {"moments_and_shares": "Hirshfeld's and Voronoi's, in our DFT code", "nearest_atoms_of_the_replaced_atom_Å": {"N": [2.16, 2.16, 2.16, 2.17]}, "by_charge": {"+3": {"is_settled": false, "nearest_atoms_Å": {"N": [1.8, 2.07, 2.08, 2.67]}, "guest_off_its_site_Å": 0.61, "largest_move_of_a_host_atom_Å": 2.39, "the_cell's_moment_μB": 0, "highest_filled_orbital": {"eV": 0.03, "percent_on_the_guest": 24}, "lowest_empty_orbital": {"eV": 1.89, "percent_on_the_guest": 3}}}}}, "structure": {"host": {"relaxed_in": "r²SCAN", "relaxed_by": "our DFT code", "cell": {"a": 3.547, "c": 5.722}, "sites": [["In", "2b", "1/3", "2/3", 0], ["N", "2b", "1/3", "2/3", 0.3794]], "starting_structure": "a measured one from the Crystallography Open Database"}, "defect_in_r²SCAN": {"supercell_vectors_Å": [[10.642, 0.0, 0.0], [5.321, 9.217, 0.0], [0.0, 0.0, 11.444]], "the_16_nearest_atoms_from_the_guest_by_charge_Å": {"+3": [["N", 0.6, -1.4, -0.98], ["N", 0.06, -0.37, 2.01], ["N", 0.08, 1.75, -1.06], ["N", 1.88, -1.59, -1.13], ["In", 0.1, 1.73, 2.57], ["In", -1.68, 2.69, -0.32], ["In", 1.86, 2.66, -0.32], ["In", -1.7, -1.43, 2.58], ["In", 1.86, -1.42, 2.54], ["In", 0.11, 1.65, -3.21], ["In", -3.65, -0.25, -0.21], ["N", -1.69, 2.69, 1.84], ["In", 3.66, -0.36, -0.3], ["N", 1.88, 2.69, 1.83], ["N", -3.44, 1.65, -1.04], ["N", -3.47, -0.4, 1.88]], "+1": [["N", -0.06, 1.96, -0.61], ["N", 1.68, -1.03, -0.6], ["N", -1.68, -0.96, -0.69], ["N", 0.06, 0.03, 2.09], ["In", 1.74, -1.04, -2.83], ["In", -0.03, 2.02, -2.83], ["In", -1.75, -1.01, 2.85], ["In", 1.77, 3.06, 0.04], ["In", -1.77, -1.02, -2.88], ["In", 3.54, 0.0, 0.04], ["In", -1.75, -3.07, 0.02], ["In", -3.54, 0.03, 0.02], ["In", 0.0, 2.08, 2.87], ["In", 1.8, -1.04, 2.86], ["N", -0.01, -0.01, -3.55], ["In", -1.82, 3.08, 0.04]], "0": [["N", 1.75, -0.99, -0.66], ["N", 0.01, 2.02, -0.66], ["N", 0.0, -0.01, 2.13], ["N", -1.76, -1.01, -0.66], ["In", 1.76, -1.01, -2.84], ["In", 0.0, 2.03, -2.84], ["In", -1.77, -1.02, -2.84], ["In", 0.0, 2.04, 2.85], ["In", 1.77, -1.02, 2.85], ["In", -1.78, -1.02, 2.85], ["In", 1.77, -3.06, 0.02], ["In", -1.76, -3.07, 0.02], ["In", -1.77, 3.07, 0.02], ["In", -3.54, 0.02, 0.02], ["In", 3.55, 0.02, 0.02], ["In", 1.78, 3.07, 0.02]]}}}, "notes": {"on all the methods": ["Charges from +3 to −3 were calculated, in a supercell of 72 atoms whose images lie 10.6 Å apart. There, at one mean-value k-point, away from Γ, VASP relaxed 51 defect structures with PBEsol, and then, with r²SCAN, the best at each charge that the defect held. A relaxation stops, often at its first step in the second functional, once it is predicted to gain under 4 meV more in the first or 8 meV in the second (16 after its first step), and that gain is counted. One that runs out of steps may have up to 50 meV left. The size correction (after Kumagai and Oba) uses a static permittivity of 12.0 to 13.5 by axis, from our DFT code's perturbation theory with HSE06. That permittivity may not be converged. Of the structures in PBEsol, 16 began from random distortions, at charges of +3, +2, +1 and 0. Where PBEsol left other forms near the best there, the lowest few were relaxed in r²SCAN too. Last, one in PBEsol began from the best structure of a nearby charge. That stage found no clearly lower state that is counted. Since the first supercell's size can decide between close structures, two more of them, at a charge of +3, were relaxed in r²SCAN in a larger one too. For the charge +3 such a structure lies 0.27 eV (39% of HSE06's gap) below the earlier choice there, and 0.22 eV below it in the first supercell. It takes that one's place in both cells. A structure that was replaced didn't go on to the hybrids, in which it could be the lower.", "Only the nearest neighbours are listed, so longer bonds may be left out.", "Every value leaves out spin–orbit coupling.", "The host was relaxed with its symmetry kept. On a coarser k-mesh that both codes took, VASP's gap with the supercell's PAW files differs from our DFT code's in HSE06 by −0.010 eV (−1.4%), and in DD-RSH-CAM by +0.002 eV (+0.3%).", "DD-RSH-CAM's share of exact exchange comes from the electronic permittivity in HSE06, since r²SCAN nearly closes the gap, and wasn't made self-consistent. Fitted to the screening in the random-phase approximation on r²SCAN's bands, its inverse range is 1.35 Å⁻¹.", "The search can still miss a lower structure. In 91 settled defects of a random sample, twelve further random starting structures at each charge that they held lowered the least energy at some Fermi level by over 0.1 eV in 11, in r²SCAN's first supercell. The median of those falls was 0.4 eV (17% of the gap), and the largest 1.9 eV. Counting unstable charges too, 27 of 424 states fell by over 0.1 eV. This record's values include no such further random structures.", "To scale any error here, 0.1 eV is 15% of this crystal's gap in HSE06. The tests and other runs of ours that the methods' notes cite mostly used earlier builds of the programs."], "on r²SCAN": ["Aligned by the mean electrostatic potential, HSE06's valence-band top lies 0.49 eV below r²SCAN's, and its conduction-band bottom 0.11 eV above r²SCAN's, whose gap is 0.08 eV with the supercell's settings. Unless it is said below, a deep level stays put while those edges move, so its depth changes by that edge's shift.", "With r²SCAN, VASP also relaxed the states that are stable or nearly so in a larger supercell, of 140 atoms whose images lie 13.6 Å apart, and corrected them likewise. That changed their energies by −0.18 eV at +3, +0.06 eV at +2, +0.07 eV at +1 and +0.04 eV at 0. In that cell they and the perfect crystal were last relaxed with four k-points in place of one, which by itself changed their energies by up to 0.03 eV. The results include those changes, while the structures and the relaxation that follows a capture are the first cell's. Any other charge takes the change of the nearest one that was repeated, or of that one's earlier structure where the larger cell chose another. Counting from the valence-band top, and with the structures that the larger cell chose, the first cell alone gave (+3/+2) at 0.14 eV; (+2/+1) at 0.34 eV; (+1/0) not settled. A still larger cell might move (+3/+1) by up to as much again, either way.", "The level (+3/+1) takes more than one electron at once, but there the charge +2 lies 0.02 eV higher, so near that a negative U isn't shown.", "At a charge of 0, with three unpaired electrons and 53% of the atoms' spin on one Pd, it has 4 N at 2.13 Å, where In had 4 N at 2.16 Å. At a charge of +1, with two unpaired electrons and 50% of the atoms' spin on one Pd, it has 4 N at 2.06 to 2.09 Å, where In had 4 N at 2.16 Å. At a charge of +3, it has 3 N at 1.81 to 2.05 Å, where In had 4 N at 2.16 Å (of which 1 N is now 2.70 Å away), and lies 0.5 Å off the site, and one N atom has moved 2.3 Å off its site, and two N have formed a bond of 1.29 Å.", "By these energies the crystal can't form from N₂ at 1000 K and 1 bar (−1.03 eV for N), so the growth that needs the least of that gas is taken, whether or not it is the best.", "At a charge of +1 the defect can capture a hole from the valence-band top, which frees 0.35 eV. The atoms then move, by 1.6 amu^½ Å in mass-weighted distance, and give 0.14 eV to phonons, so the emission peaks at 0.20 eV. Of that relaxation, 0.05 eV is the correction for the cell's size, mostly for the ions' polarisation beyond it. The motion and its forces are only those within the cell. The two states' parabolas cross 0.07 eV up, which is the classical barrier to capture without light. Any error in HSE06's gap passes into these energies. This capture is at the level (+2/+1), 0.35 eV above the valence-band top and 0.33 eV below the conduction-band bottom. That isn't among the levels above, since the state at a charge of +2 misses being stable by 0.02 eV where it comes nearest. In that state, with one unpaired electron and 47% of the atoms' spin on one Pd, it has 4 N at 2.00 to 2.04 Å, where In had 4 N at 2.16 Å. With the atoms held, the captured hole's level lies near its band as the supercell's own run has that, which needn't be at the edge from which these energies count. So it may be mixed with that band's states, which would weaken the forces, and the phonons' energy, the Huang–Rhys factor and any emission's width aren't settled. This isn't the light of a transition within Pd's own d or f shells, which wasn't calculated. By these energies so much of what the capture frees goes to phonons that it would hardly give light, so its peak is only for information. In our tests of an earlier version of this method in GaN, emission peaks were 0.15 to 0.9 eV too low, or 4 to 26% of its gap. This capture's relaxation rests on one k-point in the first supercell, and has no usable check on more. ", "Where Pd has a partly filled d or f shell, its levels are less sure, since r²SCAN misplaces such a shell. No sure result came of the search for a distortion that traps an electron at a charge of +3, so a lower state at a charge of +2 may have been missed.", "With the Fermi level at the valence-band top, the formation energy is 9.35 eV at a charge of −2 and 12.13 eV at −3. By these runs those charges are never stable, and in a larger cell the defect may not keep them.", "The level (+3/+1) lies inside r²SCAN's own valence band, and would leave the gap if it moved with that edge to HSE06's.", "The chemical potentials rest on energies at 0 K in r²SCAN, by our DFT code, of the elements, the host and any competing phases, each relaxed within its symmetry and searched for lower magnetic states in small cells. Those phases were picked from lists of known and predicted crystals by earlier calculations and learned potentials' estimates, so one may have been missed. Unmeasured cells that seem to be only the host with a little of the guest weren't counted."], "on HSE06": ["Our DFT code then relaxed the perfect cell and nine of the defect's structures in HSE06, on the same lattice. The perfect cell's atoms hardly moved. The valence-band top and the gap of 0.68 eV are HSE06's by our DFT code for the crystal's own cell, whose atoms were relaxed likewise, but on a k-mesh and with its symmetry kept. That hardly changed the gap.", "At each structure's end our DFT code searched for a lower electronic state, with the net spin free. The atoms were held in that search, so it can miss a state that is lower only once they have moved. For the states that count it found none more than 0.03 eV lower.", "At a charge of +1 the defect was also relaxed from this hybrid's state at a charge of 0, with a further hole put on another N nearby, which gave no clearly lower state with that hole trapped.", "With r²SCAN, VASP also relaxed the states that are stable or nearly so in a larger supercell, of 140 atoms whose images lie 13.6 Å apart, and corrected them likewise. That changed their energies by −0.18 eV at +3, +0.06 eV at +2, +0.07 eV at +1 and +0.04 eV at 0. In that cell they and the perfect crystal were last relaxed with four k-points in place of one, which by itself changed their energies by up to 0.03 eV. HSE06 wasn't run in that cell, and its energies at those charges are given the same changes. A still larger cell might move a level by up to as much again, either way. Any other charge takes the change of the nearest one that was repeated, or of that one's earlier structure where the larger cell chose another.", "As the Fermi level rises through the gap, the defect's charge seems to go from +3 to 0. (+3/0) isn't settled: at a charge of +2, no sure result came of the search for a distortion that traps its electron. Whatever that state's energy, the charges +3 and +1 cross 0.65 eV above the valence-band top and 0.03 eV below the conduction-band bottom. The charge of 0 may not be stable at all, since the state at a charge of +2 may lie lower. No negative state was found to be stable in the gap.", "Counting from the valence-band top, the study from r²SCAN's energies, in the same gap, has (+3/+1) at 0.37 eV; (+1/0) at 0.66 eV.", "At a charge of 0, with three unpaired electrons and 47% of the atoms' spin on one Pd, it has 4 N at 2.14 Å, where In had 4 N at 2.16 Å. At a charge of +3, it has 3 N at 1.79 to 2.07 Å, where In had 4 N at 2.16 Å (of which 1 N is now 2.68 Å away), and lies 0.6 Å off the site, and one N atom has moved 2.4 Å off its site, and two N have formed a bond of 1.23 Å.", "In HSE06 some of the charge is in a band at a charge of −2, so that state is left out.", "The defect's own relaxation in HSE06 gained 0.14 eV at +3, 0.02 eV at +2, 0.03 eV at +1, 0.01 eV at 0, 0.05 eV at −1 and 0.07 eV at −3.", "The following capture's numbers are only for information, and aren't settled, since one of its two states isn't counted as stable. At a charge of 0 the defect can capture a hole from the valence-band top, which frees 0.36 eV. The atoms then move, by 1.5 amu^½ Å in mass-weighted distance, and give 0.31 eV to phonons, so the emission peaks at 0.04 eV. Of that relaxation, 0.10 eV is the correction for the cell's size, mostly for the ions' polarisation beyond it. The motion and its forces are only those within the cell. By the forces that set off that motion, the phonons' mean energy is 52 meV, and so the Huang–Rhys factor is 6.0. That makes the band 0.30 eV wide at half its height in the cold, and 0.34 eV at 300 K. The two states' parabolas cross 0.00 eV up, which is the classical barrier to capture without light. Any error in HSE06's gap passes into these energies. This capture is at the level (+1/0), 0.36 eV above the valence-band top and 0.32 eV below the conduction-band bottom. That isn't among the levels above, since the state at a charge of +1 misses being stable by 0.19 eV where it comes nearest. In that state, with two unpaired electrons and 42% of the atoms' spin on one Pd, it has 4 N at 2.02 to 2.16 Å, where In had 4 N at 2.16 Å.", "Where Pd has a partly filled d or f shell, its levels are less sure, since its starting structures and spins come from semilocal functionals, and a hybrid too can misplace such a shell. No sure result came of the search for a distortion that traps an electron at a charge of +3, so a lower state at a charge of +2 may have been missed.", "These further numbers aren't settled. By HSE06's own states, at +3, +2, +1, 0, −1, −2 and −3, (+3/0) lies 0.13 eV below the conduction-band bottom, and (+3/+2) lies 0.59 eV inside the conduction band.", "The search can miss holes that are trapped on separate anions, and the hybrid was given a further start for them only where its notes say so, on one choice of atoms. So a state with several holes may lie lower than any here, by some tenths of an eV or more, which would move or add levels on the valence band's side.", "No charge more positive than +3 was calculated, though it may reach one, so a level may be missing, and the formation energy too high.", "A further hole began with its spin parallel to the others. "], "on DD-RSH-CAM": ["Our DFT code then relaxed the perfect cell and nine of the defect's structures in DD-RSH-CAM, on the same lattice. The perfect cell's atoms hardly moved. The valence-band top and the gap of 0.68 eV are DD-RSH-CAM's by our DFT code for the crystal's own cell, whose atoms were relaxed likewise, but on a k-mesh and with its symmetry kept. That hardly changed the gap. DD-RSH-CAM's share of exact exchange falls from 100% at short range to 14% at long range, which is the inverse of the crystal's electronic permittivity, and is half way between at 0.4 Å.", "At each structure's end our DFT code searched for a lower electronic state, with the net spin free. The atoms were held in that search, so it can miss a state that is lower only once they have moved. At a charge of −3 it found a state 0.08 eV lower, with a net moment of 0.0 μB, which isn't counted, since a carrier is in a band or a wide orbital there, which gains too much by exchange with itself in so small a cell.", "At a charge of +1 the defect was also relaxed from this hybrid's state at a charge of 0, with a further hole put on another N nearby, which gave no clearly lower state with that hole trapped.", "With r²SCAN, VASP also relaxed the states that are stable or nearly so in a larger supercell, of 140 atoms whose images lie 13.6 Å apart, and corrected them likewise. That changed their energies by −0.18 eV at +3, +0.06 eV at +2, +0.07 eV at +1 and +0.04 eV at 0. In that cell they and the perfect crystal were last relaxed with four k-points in place of one, which by itself changed their energies by up to 0.03 eV. DD-RSH-CAM wasn't run in that cell, and its energies at those charges are given the same changes. A still larger cell might move a level by up to as much again, either way. Any other charge takes the change of the nearest one that was repeated, or of that one's earlier structure where the larger cell chose another.", "As the Fermi level rises through the gap, the defect's charge seems to go from +3 to +2, then +1, then 0. (+3/+2) isn't settled: at a charge of +2, no sure result came of the search for a distortion that traps its electron. (+2/+1) isn't settled: at a charge of +2, no sure result came of the search for a distortion that traps its electron. (+1/0) isn't settled: at a charge of +1, a further electron may well be held like the one before it, but this method can't show by how much. It isn't known whether the defect can turn negative.", "Counting from the valence-band top, the study from r²SCAN's energies, in HSE06's gap of 0.7 eV, has (+3/+1) at 0.37 eV; (+1/0) at 0.66 eV. That puts (+3/+1) 0.31 eV and (+1/0) 0.02 eV below HSE06's conduction-band bottom.", "At a charge of +3, it has 3 N at 1.80 to 2.08 Å, where In had 4 N at 2.16 Å (of which 1 N is now 2.67 Å away), and lies 0.6 Å off the site, and one N atom has moved 2.4 Å off its site, and two N have formed a bond of 1.20 Å.", "In DD-RSH-CAM some of the charge is in a band at a charge of −2, so that state is left out.", "The defect's own relaxation in DD-RSH-CAM gained 0.24 eV at +3, 0.03 eV at +2, 0.06 eV at +1, 0.01 eV at 0, 0.05 eV at −1 and 0.03 eV at −3.", "Where Pd has a partly filled d or f shell, its levels are less sure, since its starting structures and spins come from semilocal functionals, and a hybrid too can misplace such a shell.", "These further numbers aren't settled. By DD-RSH-CAM's own states, at +3, +2, +1, 0, −1, −2 and −3, the metastable (+2/+1) lies 0.07 eV above the valence-band top, the metastable (+1/0) lies 0.32 eV below the conduction-band bottom and (+3/+2) lies 0.99 eV inside the conduction band.", "No charge more positive than +3 was calculated, though it may reach one, so a level may be missing, and the formation energy too high.", "A further hole began with its spin parallel to the others. "]}, "run_times": ["HSE06 single point, with a search for lower states, in our DFT code, 2 runs (72 atoms): 283 to 2,419 s each on 8 vCPUs (AMD EPYC, Intel Xeon).", "HSE06 relaxation, with a search for lower states, in our DFT code, 10 runs (72 atoms): 118 to 15,346 s each on 8 vCPUs (AMD EPYC, Intel Xeon).", "HSE06 band edges of the host in our DFT code (4 atoms): 7 s on 16 vCPUs (AMD EPYC).", "HSE06 relaxation of the host's own cell in our DFT code (4 atoms): 11 s on 8 vCPUs (AMD EPYC).", "DD-RSH-CAM single point, with a search for lower states, in our DFT code (72 atoms): 389 s on 8 vCPUs (AMD EPYC).", "DD-RSH-CAM relaxation, with a search for lower states, in our DFT code, 10 runs (72 atoms): 257 to 13,302 s each on 8 vCPUs (AMD EPYC, Intel Xeon).", "DD-RSH-CAM band edges of the host in our DFT code, 2 runs (4 atoms): 10 to 19 s each on 16 vCPUs (AMD EPYC, Intel Xeon).", "DD-RSH-CAM relaxation of the host's own cell in our DFT code (4 atoms): 12 s on 8 vCPUs (AMD EPYC).", "HSE06 single point of a reference in our DFT code, 2 runs (1 atoms): 24 to 34 s each on 8 vCPUs (AMD EPYC, Intel Xeon).", "r²SCAN single point, with a search for lower states, in our DFT code, 4 runs (72 atoms): 39 to 718 s each on 8 vCPUs (AMD EPYC, Intel Xeon).", "r²SCAN single point of a reference in our DFT code, 2 runs (1 atoms): 3 to 5 s each on 8 vCPUs (AMD EPYC)."]}